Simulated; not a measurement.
{"material": "amorphous SiO₂/largely crystalline HfO₂ with an oxide layer of Pr", "family": "dipole layers between amorphous silica and largely crystalline hafnia", "design": {"dopant": "Pr", "codopant": null, "share": 50}, "added_cations_1e14_per_cm2": {"Pr": 7.26}, "method": "Learned potentials made this structure. NEP89 quenched the two films, and PET-MAD relaxed them, and then, with every mass set to 25 u, melted the middle of the stack at 5000 K, held it at 3200 K for 4.5 ps, cooled it to 1400 K in 9 ps and then to 100 K, and relaxed it. r²SCAN in our DFT code at 500 eV (PAW, Γ point, dipole correction) then relaxed it for up to 12 steps, towards 0.12 eV/Å. Atoms tagged 0 stayed where the potentials put them, and those tagged 2 moved as one body. The undoped stacks' and crystalline oxides' values were calculated beforehand in our DFT code, with the same PAW files. A threshold shift is the vacuum step of a blank, which is the same stack with a layer of HfO₂, less this stack's. The learned potential is poor for open 4f shells, so it melted La in place of Pr, and only the DFT relaxation tells the two apart. There Pr is trivalent, with its 4f electrons held in the core, so their levels are left out of the gap.", "check_against_measurements": "This method missed its check: for six elements, differences between mean shifts were 0.32 V off, where 0.25 was allowed and predicting no change gives 0.44. That supports a large change's direction, and not its size. The other quantities are unchecked. No measured shift was compared for Pr.", "limits": "There is no silicon channel, gate metal or fixed charge, and the layer was put at the interface by hand. The potentials have no explicit long-range electrostatics. PET-MAD's energies favour large dipoles more than r²SCAN's do, so it probably exaggerates differences between layers. The slab's free faces can set its gap. The melt's height is fixed by an assumed volume for each oxide, which the added thickness mostly repeats.", "note": "This is one small glass. Its step scatters from glass to glass by 0.6 to 1.2 V, depending on the layer, so only the mean of many is a prediction. A state's shares are as our DFT code divides it among the atoms, and another division would give other shares.", "caution": "Some of these results are doubtful; see the notes after them.", "zero_of_the_shifts": "The blank only adds HfO₂ to HfO₂, which should shift nothing, yet its vacuum step lies 0.26 ± 0.05 V from that of the stack with no layer, for an unknown cause. So the zero of these shifts is unsure by about that much, and those from the blank were mostly more negative than the measured ones.", "threshold_shift_of_all_cells_V": {"mean": -0.682, "standard_error": 0.071, "cells": 128, "mean_from_the_stack_with_no_layer": -0.417}, "r2SCAN": {"vacuum_step_hafnia_less_silica_eV": -1.608, "slab_gap_eV": 3.623, "highest_filled_state_shares": {"O": 0.95, "Si": 0.01, "Hf": 0.01, "Pr": 0.04}, "lowest_empty_state_shares": {"O": 0.4, "Si": 0.0, "Hf": 0.6, "Pr": 0.0}, "threshold_shift_V": 0.658, "largest_force_left_eV_per_angstrom": 0.079, "dopants": {"Pr": {"effective_coordination_number": 5.92, "oxygen_bond_angstrom": 2.445, "share_of_its_oxygens_on_Si": 0.53, "share_of_its_oxygens_on_Hf": 0.5}}, "Si_O_Si_bridges": 40, "oxygens_on_one_Si": 15, "O_O_bonds": 0}, "structure_from_the_learned_potentials": {"cell_angstrom": [10.5, 10.5, 29.0], "elements": "O O O O Si O O Si O O O Si O O Si O O Si O O O O O O O O O O Si O Si O Si O O Si O Si O O O O Si O Si O O Si O O Si Si Si O O Si O O O O O Si Si O Si Si O Si Si Si O O O O O O O O O O Hf Hf Hf Hf Hf O Hf O O Hf Hf O O O O O O O O Hf O O O Hf Hf O Hf O O Hf Hf O Hf O O Hf O O O O O O Hf O O Hf Hf Hf O O Hf Hf Hf O Hf O O O O O O O O O O Pr O O Pr Pr O O O O O Pr O O Pr Pr O Pr Pr O", "tags": "01000010101100001000110010110110011101110110101010101000111111100011011021212121222121112212122222112212122111122221211112211211211122221111122111111111111111111111", "positions_angstrom": [[1.927, 1.31, 7.427], [9.539, 7.02, 12.521], [3.949, 4.829, 5.656], [0.362, 1.265, 5.306], [1.901, 1.433, 5.794], [4.692, 8.739, 5.171], [7.704, 5.223, 11.996], [2.369, 4.428, 5.786], [2.973, 3.565, 13.042], [0.579, 6.617, 7.229], [9.126, 5.128, 14.289], [7.746, 3.712, 11.382], [9.398, 4.539, 7.007], [5.057, 4.369, 7.856], [8.849, 8.543, 5.851], [2.846, 0.21, 5.279], [0.513, 9.065, 11.644], [0.757, 1.27, 8.543], [10.086, 7.746, 5.13], [2.122, 8.178, 5.65], [1.044, 10.393, 9.443], [4.562, 7.121, 14.958], [7.41, 8.107, 5.218], [7.438, 3.297, 8.232], [5.12, 2.201, 9.097], [5.612, 6.641, 6.465], [4.715, 7.894, 9.285], [2.033, 7.806, 9.696], [5.364, 5.053, 6.425], [2.591, 5.595, 16.165], [5.646, 0.627, 13.08], [6.166, 9.104, 7.29], [8.04, 3.655, 6.755], [8.916, 3.396, 10.325], [0.49, 3.983, 11.786], [8.584, 8.884, 8.855], [9.86, 1.13, 7.739], [2.983, 2.036, 12.565], [1.746, 1.016, 12.866], [0.731, 2.478, 9.584], [2.357, 2.89, 5.232], [7.84, 10.176, 9.129], [8.395, 6.064, 13.212], [6.804, 4.389, 5.944], [10.494, 3.747, 10.311], [1.598, 4.3, 7.241], [3.064, 9.262, 11.201], [5.981, 8.136, 5.982], [5.934, 1.114, 11.556], [1.528, 5.65, 5.031], [4.864, 1.205, 10.324], [9.491, 1.085, 6.151], [5.994, 3.516, 8.917], [8.904, 10.156, 5.7], [3.611, 9.394, 7.477], [0.962, 7.053, 5.712], [5.152, 9.577, 13.181], [9.182, 8.05, 10.099], [0.169, 5.036, 9.334], [3.484, 1.696, 11.038], [6.347, 3.886, 10.485], [9.478, 8.426, 11.703], [3.552, 7.761, 10.432], [8.875, 8.168, 7.425], [4.966, 9.235, 8.368], [0.256, 5.11, 7.745], [8.008, 2.717, 12.625], [3.01, 6.962, 15.43], [3.306, 9.262, 5.878], [1.59, 9.216, 10.41], [4.923, 10.336, 9.511], [8.444, 2.309, 5.931], [2.516, 6.671, 23.907], [2.499, 0.682, 20.295], [2.512, 1.422, 23.91], [6.215, 2.729, 19.907], [6.014, 9.111, 23.966], [9.262, 2.692, 19.771], [4.261, 1.461, 21.956], [4.199, 0.616, 18.162], [9.515, 5.3, 22.436], [4.264, 2.714, 23.54], [0.765, 7.963, 23.537], [9.744, 4.199, 18.555], [7.763, 7.964, 23.537], [2.167, 7.016, 14.018], [0.672, 6.96, 19.714], [9.533, 0.223, 20.262], [7.763, 1.464, 21.955], [0.764, 2.713, 23.538], [0.658, 1.529, 19.826], [2.515, 9.111, 23.969], [7.389, 8.554, 17.082], [0.766, 4.185, 22.15], [0.76, 1.462, 21.954], [2.515, 3.862, 23.967], [9.513, 6.668, 23.908], [7.761, 6.713, 21.953], [9.299, 7.849, 19.362], [2.63, 9.718, 17.63], [6.012, 6.67, 23.908], [9.514, 3.859, 23.961], [4.433, 5.65, 18.172], [2.517, 0.05, 22.441], [0.705, 1.765, 16.132], [6.014, 1.421, 23.91], [6.014, 5.3, 22.437], [9.948, 0.277, 15.474], [9.598, 5.503, 20.338], [7.799, 6.639, 19.823], [4.352, 1.588, 19.868], [7.764, 9.436, 22.15], [6.014, 0.05, 22.44], [9.515, 9.108, 23.961], [6.015, 3.862, 23.964], [7.74, 1.371, 19.875], [4.262, 6.711, 21.951], [7.538, 0.384, 18.184], [4.014, 8.568, 18.683], [2.54, 5.997, 20.089], [5.97, 5.516, 20.328], [4.264, 4.184, 22.15], [4.264, 7.962, 23.538], [2.34, 3.066, 16.605], [0.655, 5.675, 18.151], [7.765, 2.714, 23.538], [5.92, 9.536, 18.132], [5.876, 4.195, 18.569], [4.264, 9.434, 22.151], [1.263, 8.563, 18.69], [2.516, 4.56, 17.955], [4.423, 6.907, 19.742], [9.516, 0.049, 22.438], [0.768, 9.436, 22.151], [2.515, 5.299, 22.437], [7.764, 4.186, 22.149], [5.928, 0.194, 20.273], [7.81, 5.126, 18.411], [9.726, 3.026, 16.97], [2.416, 0.453, 15.861], [0.875, 0.626, 18.015], [9.514, 1.417, 23.91], [0.763, 6.71, 21.953], [1.153, 3.348, 19.117], [8.614, 9.502, 12.49], [4.436, 1.932, 15.99], [4.192, 1.346, 13.545], [6.255, 3.044, 17.041], [5.027, 5.494, 13.193], [9.449, 9.526, 17.701], [7.106, 6.807, 13.799], [3.939, 3.298, 18.877], [0.146, 2.693, 14.454], [6.292, 7.93, 19.508], [6.722, 0.896, 14.248], [7.769, 3.2, 15.084], [5.123, 9.836, 16.3], [2.54, 8.352, 16.163], [6.637, 8.79, 14.872], [2.851, 9.487, 13.832], [5.73, 3.816, 14.489], [9.784, 1.036, 13.065], [1.036, 4.808, 13.812], [3.93, 6.658, 11.48]]}, "structure_after_r2SCAN": {"cell_angstrom": [10.5, 10.5, 29.0], "elements": "O O O O Si O O Si O O O Si O O Si O O Si O O O O O O O O O O Si O Si O Si O O Si O Si O O O O Si O Si O O Si O O Si Si Si O O Si O O O O O Si Si O Si Si O Si Si Si O O O O O O O O O O Hf Hf Hf Hf Hf O Hf O O Hf Hf O O O O O O O O Hf O O O Hf Hf O Hf O O Hf Hf O Hf O O Hf O O O O O O Hf O O Hf Hf Hf O O Hf Hf Hf O Hf O O O O O O O O O O Pr O O Pr Pr O O O O O Pr O O Pr Pr O Pr Pr O", "tags": "01000010101100001000110010110110011101110110101010101000111111100011011021212121222121112212122222112212122111122221211112211211211122221111122111111111111111111111", "positions_angstrom": [[1.927, 1.31, 7.427], [9.54, 6.879, 12.445], [3.949, 4.829, 5.656], [0.362, 1.265, 5.306], [1.901, 1.433, 5.794], [4.692, 8.739, 5.171], [7.644, 5.092, 11.993], [2.369, 4.428, 5.786], [2.925, 3.503, 13.033], [0.579, 6.617, 7.229], [9.109, 5.049, 14.258], [7.742, 3.61, 11.306], [9.398, 4.539, 7.007], [5.057, 4.369, 7.856], [8.849, 8.543, 5.851], [2.846, 0.21, 5.279], [0.388, 9.03, 11.528], [0.757, 1.27, 8.543], [10.086, 7.746, 5.13], [2.122, 8.178, 5.65], [1.027, 10.386, 9.421], [4.502, 7.164, 14.551], [7.41, 8.107, 5.218], [7.438, 3.297, 8.232], [5.153, 2.131, 8.935], [5.612, 6.641, 6.465], [4.681, 7.865, 9.232], [1.949, 7.769, 9.573], [5.364, 5.053, 6.425], [2.578, 5.651, 15.791], [5.66, 0.633, 12.912], [6.166, 9.104, 7.29], [8.04, 3.655, 6.755], [8.919, 3.434, 10.234], [0.507, 4.025, 11.713], [8.547, 8.87, 8.853], [9.86, 1.13, 7.739], [2.948, 2.025, 12.416], [1.728, 0.966, 12.63], [0.736, 2.492, 9.563], [2.357, 2.89, 5.232], [7.924, 10.222, 9.142], [8.387, 5.962, 13.167], [6.804, 4.389, 5.944], [10.496, 3.772, 10.263], [1.598, 4.3, 7.241], [2.99, 9.146, 11.135], [5.981, 8.136, 5.982], [5.959, 1.203, 11.427], [1.528, 5.65, 5.031], [4.866, 1.228, 10.22], [9.491, 1.085, 6.151], [5.982, 3.483, 8.872], [8.904, 10.156, 5.7], [3.611, 9.394, 7.477], [0.962, 7.053, 5.712], [5.195, 9.581, 12.896], [9.002, 7.948, 10.096], [0.175, 5.08, 9.324], [3.491, 1.783, 10.887], [6.31, 3.807, 10.455], [9.398, 8.31, 11.677], [3.466, 7.659, 10.315], [8.875, 8.168, 7.425], [4.966, 9.235, 8.368], [0.256, 5.11, 7.745], [8.08, 2.563, 12.476], [2.963, 7.033, 15.073], [3.306, 9.262, 5.878], [1.525, 9.155, 10.34], [4.932, 10.293, 9.539], [8.444, 2.309, 5.931], [2.482, 6.928, 23.522], [2.478, 0.917, 19.93], [2.478, 1.678, 23.525], [6.176, 2.962, 19.536], [5.98, 9.368, 23.58], [9.227, 2.924, 19.429], [4.227, 1.718, 21.57], [4.206, 0.838, 17.766], [9.481, 5.556, 22.05], [4.23, 2.971, 23.154], [0.732, 8.22, 23.152], [9.693, 4.397, 18.177], [7.729, 8.221, 23.152], [2.025, 7.128, 13.742], [0.639, 7.154, 19.321], [9.486, 0.449, 19.869], [7.73, 1.72, 21.57], [0.731, 2.97, 23.153], [0.623, 1.745, 19.457], [2.481, 9.368, 23.584], [7.39, 8.724, 16.797], [0.732, 4.442, 21.764], [0.726, 1.719, 21.568], [2.481, 4.119, 23.582], [9.479, 6.925, 23.522], [7.728, 6.97, 21.567], [9.282, 8.056, 19.037], [2.665, 9.861, 17.253], [5.979, 6.927, 23.522], [9.481, 4.116, 23.575], [4.389, 5.876, 17.799], [2.483, 0.306, 22.055], [0.701, 1.847, 15.833], [5.98, 1.678, 23.525], [5.98, 5.557, 22.051], [9.908, 0.313, 15.227], [9.562, 5.71, 19.956], [7.771, 6.857, 19.432], [4.33, 1.797, 19.472], [7.73, 9.693, 21.764], [5.98, 0.307, 22.054], [9.481, 9.365, 23.576], [5.981, 4.118, 23.579], [7.7, 1.613, 19.485], [4.228, 6.968, 21.565], [7.494, 0.624, 17.794], [3.976, 8.814, 18.448], [2.501, 6.166, 19.735], [5.942, 5.732, 19.951], [4.23, 4.441, 21.765], [4.23, 8.219, 23.152], [2.232, 3.221, 16.276], [0.614, 5.865, 17.76], [7.731, 2.971, 23.153], [5.897, 9.721, 17.789], [5.85, 4.416, 18.19], [4.23, 9.691, 21.766], [1.234, 8.73, 18.287], [2.47, 4.741, 17.633], [4.387, 7.108, 19.38], [9.482, 0.306, 22.052], [0.734, 9.693, 21.766], [2.481, 5.556, 22.052], [7.73, 4.443, 21.763], [5.907, 0.426, 19.901], [7.78, 5.341, 18.028], [9.67, 3.114, 16.678], [2.384, 0.571, 15.524], [0.862, 0.795, 17.699], [9.481, 1.674, 23.525], [0.729, 6.967, 21.568], [1.112, 3.565, 18.778], [8.534, 9.326, 12.549], [4.344, 2.229, 15.612], [4.176, 1.298, 13.352], [6.24, 3.207, 16.73], [5.124, 5.47, 12.943], [9.423, 9.751, 17.417], [7.1, 6.733, 13.713], [3.914, 3.501, 18.476], [0.051, 2.677, 14.179], [6.25, 8.132, 19.16], [6.708, 0.854, 14.111], [7.817, 3.048, 14.895], [4.963, 9.79, 16.017], [2.562, 8.402, 15.876], [6.601, 8.781, 14.613], [2.934, 9.528, 13.636], [5.697, 3.696, 14.192], [9.817, 0.903, 12.861], [1.022, 4.839, 13.715], [3.805, 6.473, 11.278]]}, "notes_on_the_results": {"known_limit": "Where our DFT code holds a lanthanide's 4f shell in the core, it uses pslibrary's PAW files with an added f projector. That projector was set by agreement with VASP, so a repeat in VASP isn't wholly independent. "}, "run_times": ["melt and quench of 2 cells with the learned potential PET-MAD, 64 runs (164 atoms): 1,977 to 4,476 s each on 4 vCPUs (AMD EPYC, Intel Xeon).", "r²SCAN relaxation in our DFT code, 128 runs (164 atoms): 141 to 1,120 s each on 16 vCPUs (AMD EPYC, Intel Xeon).", "HSE06 single point in our DFT code, 4 runs (164 atoms): 504 to 854 s each on 16 vCPUs (AMD EPYC, Intel Xeon)."]}